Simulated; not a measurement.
{"series": "Wet etching by HF, with no further water molecules: Si(GeH₃)–GeH₃, with H or OH on the centre", "what_changes": "the number of OH groups on the centre", "about": "These values are gathered from the members' own records, and the series may have further members that aren't given here. A pair of members is compared in the methods that have both. The methods disagree on it if two put it in opposite orders, each by more than any stated margin, and it's otherwise too close to tell if one is within that margin. Signs are counted likewise. A percentage is null where the mean size is within the margin. Agreement between methods doesn't show that they're right.", "quantities": [{"quantity": "the free-energy barrier at 25 °C, in kJ/mol, as the largest rise from the separate reactants, their complex or an intermediate", "methods_and_checks": ["Each cluster is a free molecule, whose name gives the bond that breaks after a dash, or as atoms 1 and 2 of its SMILES, and one step's rate isn't a film's etch rate. The functionals' values are def2-TZVPD single points by PySCF 2.15.1, in SMD water unless another continuum is named, on B3LYP-D4's structures, which a learned potential proposed, and with B3LYP-D4's vibrations. Any CCSD(T) is Psi4 1.11's DLPNO, with MP2's correction to the basis limit and ωB97M-V's solvation. The separate reactants are the cluster alone, and the etchant with its waters, each at 1 mol/L but for water, which is pure. Every method's barrier is along the path whose top is the lowest found by ωB97M-V, though it may start from a minimum beside that path, and every method's highest free energy is on that same path, which needn't be the lowest by the other methods. These calculations missed their check against measurements. ωB97M-V's barriers are 13 kJ/mol (17%) off on average for molecules in water, and order 49 of 53 clearly different pairs rightly, but its differences are about as far off as the measured ones are large. Against films' etch rates it's 27 kJ/mol (30%) off for Si, Ge and their compounds, and 44 (54%) too low for metals' oxides. It orders only 24 of 35 clear pairs of films rightly, and wrongly makes nitride faster than silica in dilute HF, and Ge slower than Si in H₂O₂."], "members": [{"member": "SiH₂(GeH₃)–GeH₃", "note": "Direct.", "ωB97M-V": 187.9, "PBE0-D3(BJ)": 186.6, "r²SCAN-D4": 174.1, "LC-ωPBE-D3(BJ)": 190.0, "CCSD(T)": 202.6, "ωB97M-V in C-PCM": 199.8}, {"member": "Si(GeH₃)(OH)₂–GeH₃", "note": "Direct.", "ωB97M-V": 156.5, "PBE0-D3(BJ)": 153.3, "r²SCAN-D4": 136.4, "LC-ωPBE-D3(BJ)": 159.5, "CCSD(T)": 172.9, "ωB97M-V in C-PCM": 164.1}], "agreement": {"margin": 4.0, "all methods": {"on_each_member's_sign": {"agree": 2, "disagree": 0}, "on_each_pair's_order": {"agree": 1, "disagree": 0}}, "PBE0-D3(BJ) against ωB97M-V": {"on_each_member's_sign": {"agree": 2, "disagree": 0}, "on_each_pair's_order": {"agree": 1, "disagree": 0}, "mean_difference": -2.25, "mean_absolute_difference_as_percent_of_the_mean_size": 1.3, "mean_absolute_difference_in_changes_between_members_as_percent_of_their_mean_size": 6.1}, "r²SCAN-D4 against ωB97M-V": {"on_each_member's_sign": {"agree": 2, "disagree": 0}, "on_each_pair's_order": {"agree": 1, "disagree": 0}, "mean_difference": -17.0, "mean_absolute_difference_as_percent_of_the_mean_size": 9.8, "mean_absolute_difference_in_changes_between_members_as_percent_of_their_mean_size": 20.1}, "LC-ωPBE-D3(BJ) against ωB97M-V": {"on_each_member's_sign": {"agree": 2, "disagree": 0}, "on_each_pair's_order": {"agree": 1, "disagree": 0}, "mean_difference": 2.55, "mean_absolute_difference_as_percent_of_the_mean_size": 1.5, "mean_absolute_difference_in_changes_between_members_as_percent_of_their_mean_size": 2.9}, "CCSD(T) against ωB97M-V": {"on_each_member's_sign": {"agree": 2, "disagree": 0}, "on_each_pair's_order": {"agree": 1, "disagree": 0}, "mean_difference": 15.5, "mean_absolute_difference_as_percent_of_the_mean_size": 9.0, "mean_absolute_difference_in_changes_between_members_as_percent_of_their_mean_size": 5.4}, "ωB97M-V in C-PCM against ωB97M-V": {"on_each_member's_sign": {"agree": 2, "disagree": 0}, "on_each_pair's_order": {"agree": 1, "disagree": 0}, "mean_difference": 9.75, "mean_absolute_difference_as_percent_of_the_mean_size": 5.7, "mean_absolute_difference_in_changes_between_members_as_percent_of_their_mean_size": 13.7}}}, {"quantity": "the path's highest free energy above the separate reactants at 25 °C, in kJ/mol", "methods_and_checks": ["Each cluster is a free molecule, whose name gives the bond that breaks after a dash, or as atoms 1 and 2 of its SMILES, and one step's rate isn't a film's etch rate. The functionals' values are def2-TZVPD single points by PySCF 2.15.1, in SMD water unless another continuum is named, on B3LYP-D4's structures, which a learned potential proposed, and with B3LYP-D4's vibrations. Any CCSD(T) is Psi4 1.11's DLPNO, with MP2's correction to the basis limit and ωB97M-V's solvation. The separate reactants are the cluster alone, and the etchant with its waters, each at 1 mol/L but for water, which is pure. Every method's barrier is along the path whose top is the lowest found by ωB97M-V, though it may start from a minimum beside that path, and every method's highest free energy is on that same path, which needn't be the lowest by the other methods. These calculations missed their check against measurements. ωB97M-V's barriers are 13 kJ/mol (17%) off on average for molecules in water, and order 49 of 53 clearly different pairs rightly, but its differences are about as far off as the measured ones are large. Against films' etch rates it's 27 kJ/mol (30%) off for Si, Ge and their compounds, and 44 (54%) too low for metals' oxides. It orders only 24 of 35 clear pairs of films rightly, and wrongly makes nitride faster than silica in dilute HF, and Ge slower than Si in H₂O₂."], "members": [{"member": "SiH₂(GeH₃)–GeH₃", "ωB97M-V": 187.9, "PBE0-D3(BJ)": 186.6, "r²SCAN-D4": 174.1, "LC-ωPBE-D3(BJ)": 190.0, "CCSD(T)": 202.6, "ωB97M-V in C-PCM": 199.8}, {"member": "Si(GeH₃)(OH)₂–GeH₃", "ωB97M-V": 156.5, "PBE0-D3(BJ)": 153.3, "r²SCAN-D4": 136.4, "LC-ωPBE-D3(BJ)": 159.5, "CCSD(T)": 172.9, "ωB97M-V in C-PCM": 164.1}], "agreement": {"margin": 4.0, "all methods": {"on_each_member's_sign": {"agree": 2, "disagree": 0}, "on_each_pair's_order": {"agree": 1, "disagree": 0}}, "PBE0-D3(BJ) against ωB97M-V": {"on_each_member's_sign": {"agree": 2, "disagree": 0}, "on_each_pair's_order": {"agree": 1, "disagree": 0}, "mean_difference": -2.25, "mean_absolute_difference_as_percent_of_the_mean_size": 1.3, "mean_absolute_difference_in_changes_between_members_as_percent_of_their_mean_size": 6.1}, "r²SCAN-D4 against ωB97M-V": {"on_each_member's_sign": {"agree": 2, "disagree": 0}, "on_each_pair's_order": {"agree": 1, "disagree": 0}, "mean_difference": -17.0, "mean_absolute_difference_as_percent_of_the_mean_size": 9.8, "mean_absolute_difference_in_changes_between_members_as_percent_of_their_mean_size": 20.1}, "LC-ωPBE-D3(BJ) against ωB97M-V": {"on_each_member's_sign": {"agree": 2, "disagree": 0}, "on_each_pair's_order": {"agree": 1, "disagree": 0}, "mean_difference": 2.55, "mean_absolute_difference_as_percent_of_the_mean_size": 1.5, "mean_absolute_difference_in_changes_between_members_as_percent_of_their_mean_size": 2.9}, "CCSD(T) against ωB97M-V": {"on_each_member's_sign": {"agree": 2, "disagree": 0}, "on_each_pair's_order": {"agree": 1, "disagree": 0}, "mean_difference": 15.5, "mean_absolute_difference_as_percent_of_the_mean_size": 9.0, "mean_absolute_difference_in_changes_between_members_as_percent_of_their_mean_size": 5.4}, "ωB97M-V in C-PCM against ωB97M-V": {"on_each_member's_sign": {"agree": 2, "disagree": 0}, "on_each_pair's_order": {"agree": 1, "disagree": 0}, "mean_difference": 9.75, "mean_absolute_difference_as_percent_of_the_mean_size": 5.7, "mean_absolute_difference_in_changes_between_members_as_percent_of_their_mean_size": 13.7}}}, {"quantity": "the free energy of the whole reaction with the neutral reagent, between separate molecules with no explicit water at 25 °C, in kJ/mol", "methods_and_checks": ["Each cluster is a free molecule, whose name gives the bond that breaks after a dash, or as atoms 1 and 2 of its SMILES, and one step's rate isn't a film's etch rate. The functionals' values are def2-TZVPD single points by PySCF 2.15.1, in SMD water unless another continuum is named, on B3LYP-D4's structures, which a learned potential proposed, and with B3LYP-D4's vibrations. Any CCSD(T) is Psi4 1.11's DLPNO, with MP2's correction to the basis limit and ωB97M-V's solvation. The separate reactants are the cluster alone, and the etchant with its waters, each at 1 mol/L but for water, which is pure.", "Against eight measured equilibria, ωB97M-V's net reactions are 28 kJ/mol (109%) too favourable for the four in which HF replaces a borate's OH, and 6 (47%) off on average for the rest.", "Against the NBS tables (Wagman et al., J. Phys. Chem. Ref. Data 11, Suppl. 2, 1982), ωB97M-V in SMD hydrates a lone HF 14 kJ/mol (43%) too weakly, and a water 4 kJ/mol (16%) too strongly, which by itself makes the side with HF too high."], "members": [{"member": "SiH₂(GeH₃)–GeH₃", "ωB97M-V": -91.7, "PBE0-D3(BJ)": -72.5, "r²SCAN-D4": -87.4, "LC-ωPBE-D3(BJ)": -81.4, "CCSD(T)": -86.2, "ωB97M-V in C-PCM": -91.9}, {"member": "Si(GeH₃)(OH)₂–GeH₃", "ωB97M-V": -146.1, "PBE0-D3(BJ)": -128.3, "r²SCAN-D4": -145.7, "LC-ωPBE-D3(BJ)": -135.7, "CCSD(T)": -141.7, "ωB97M-V in C-PCM": -146.4}], "agreement": {"margin": 4.0, "all methods": {"on_each_member's_sign": {"agree": 2, "disagree": 0}, "on_each_pair's_order": {"agree": 1, "disagree": 0}}, "PBE0-D3(BJ) against ωB97M-V": {"on_each_member's_sign": {"agree": 2, "disagree": 0}, "on_each_pair's_order": {"agree": 1, "disagree": 0}, "mean_difference": 18.5, "mean_absolute_difference_as_percent_of_the_mean_size": 15.6, "mean_absolute_difference_in_changes_between_members_as_percent_of_their_mean_size": 2.6}, "r²SCAN-D4 against ωB97M-V": {"on_each_member's_sign": {"agree": 2, "disagree": 0}, "on_each_pair's_order": {"agree": 1, "disagree": 0}, "mean_difference": 2.35, "mean_absolute_difference_as_percent_of_the_mean_size": 2.0, "mean_absolute_difference_in_changes_between_members_as_percent_of_their_mean_size": 7.2}, "LC-ωPBE-D3(BJ) against ωB97M-V": {"on_each_member's_sign": {"agree": 2, "disagree": 0}, "on_each_pair's_order": {"agree": 1, "disagree": 0}, "mean_difference": 10.4, "mean_absolute_difference_as_percent_of_the_mean_size": 8.7, "mean_absolute_difference_in_changes_between_members_as_percent_of_their_mean_size": 0.2}, "CCSD(T) against ωB97M-V": {"on_each_member's_sign": {"agree": 2, "disagree": 0}, "on_each_pair's_order": {"agree": 1, "disagree": 0}, "mean_difference": 4.95, "mean_absolute_difference_as_percent_of_the_mean_size": 4.2, "mean_absolute_difference_in_changes_between_members_as_percent_of_their_mean_size": 2.0}, "ωB97M-V in C-PCM against ωB97M-V": {"on_each_member's_sign": {"agree": 2, "disagree": 0}, "on_each_pair's_order": {"agree": 1, "disagree": 0}, "mean_difference": -0.25, "mean_absolute_difference_as_percent_of_the_mean_size": 0.2, "mean_absolute_difference_in_changes_between_members_as_percent_of_their_mean_size": 0.2}}}]}